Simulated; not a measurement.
{"formula": "Hf5Fe4Zn", "space_group": "P4/mmm", "property": "electric field gradients and quadrupole couplings", "method": {"name": "r²SCAN", "program": "dft", "known_error": "In our tests on 74 crystals, none a known magnet or with a U, 83 quadrupole couplings lay typically 10% from the measured ones, but small ones can be far off, and in four salts with nearly degenerate d orbitals Fe's Mössbauer splittings were mostly 1.6 to 3 times too large."}, "notes": ["The gradients are for atoms at rest. Vzz is the tensor's principal value of largest size. A coupling is the size of eQVzz/h, for the isotope's tabulated quadrupole moment Q (Stone, IAEA, INDC(NDS)-0833, 2021). A site's number counts its element's sites in the structure's order.", "Spin–orbit coupling is left out, which can move the gradients at and beside Hf. In our tests it moved some heavy elements' by next to nothing, and Bi's in Bi₂Se₃ by over half.", "The gradients are those of the magnetic state, whose order, uneven filling of the orbitals or slight distortion can give a site a gradient or an asymmetry that the structure's symmetry forbids. Where it makes a site's atoms differ, the largest is given. An NQR line leaves out the hyperfine field of that order, which would split it.", "The remaining notes are on the crystal's structure and ground state.", "r²SCAN puts the magnetic metals Cr, Fe and Co too low in energy beside many of their compounds, so one that has been made can seem unstable, most of all where that element is among its competing phases.", "r²SCAN can give a metal moments that are too large, or that the real one lacks, and can choose the wrong order."], "structure": {"cell": {"a": 3.173, "c": 15.88}, "sites": [["Hf", "1a", 0, 0, 0], ["Hf", "2g", 0, 0, 0.1948], ["Hf", "2g", 0, 0, 0.3893], ["Fe", "2h", 0.5, 0.5, 0.098], ["Fe", "2h", 0.5, 0.5, 0.2959], ["Zn", "1d", 0.5, 0.5, 0.5]], "relaxed_in": "r²SCAN", "starting_structure": "a calculated one from the Alexandria database"}, "values": {"sites": {"Hf1": {"Vzz_1e21_V_per_m2": 2.93, "asymmetry": 0.0, "isotope": "177Hf", "quadrupole_coupling_size_MHz": 239, "highest_NQR_line_MHz": 51.1}, "Hf2": {"Vzz_1e21_V_per_m2": 1.6, "asymmetry": 0.0, "isotope": "177Hf", "quadrupole_coupling_size_MHz": 131, "highest_NQR_line_MHz": 28.0}, "Hf3": {"Vzz_1e21_V_per_m2": 3.83, "asymmetry": 0.0, "isotope": "177Hf", "quadrupole_coupling_size_MHz": 312, "highest_NQR_line_MHz": 66.9}, "Fe1": {"Vzz_1e21_V_per_m2": -0.59, "asymmetry": 0.0}, "Fe2": {"Vzz_1e21_V_per_m2": 0.12, "asymmetry": 0.0}, "Zn": {"Vzz_1e21_V_per_m2": 0.3, "asymmetry": 0.0, "Vzz_axis": "along c", "isotope": "67Zn", "quadrupole_coupling_size_MHz": 0.884, "highest_NQR_line_MHz": 0.265}}}, "ground_state": {"method": "r²SCAN", "program": "dft", "energy_above_hull_meV_per_atom": 59, "magnetic_order": "antiferromagnetic"}, "notes_on_the_results": {"notes": ["At Hf1, Hf2, Hf3, Fe1 and Fe2, a coarser mesh of k-points may change the gradient by up to a quarter, or by 0.04 × 10²¹ V/m² where it is small."]}, "run_times": {"this_property": ["r²SCAN single point with electric field gradients, 2 runs (10 atoms, spin-polarised): 2.7 min (1,176 k-points) and 5.2 min (2,592 k-points) on 16 vCPUs (AMD EPYC)."]}}